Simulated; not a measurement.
{"formula": "Bi2Si2O7", "space_group": "C2/m", "property": "point defect", "of": {"defect": "interstitial Bi"}, "method": {"name": "HSE06 supercell at one k-point, with the atoms held where r²SCAN left them after a search in PBEsol, and corrected for its size", "program": "VASP 6.6.1, with our DFT code for the band gap and the permittivities, and pydefect 0.10.1 for the correction"}, "notes": ["Charges from +3 to +1 were calculated, in a supercell of 88 atoms whose images lie 10.8 Å apart. There, at one mean-value k-point, away from Γ, VASP relaxed twelve defect structures with PBEsol, and then, with r²SCAN, the best at each charge that the defect held. A relaxation stops, often at its first step in the second functional, once it is predicted to gain under 4 meV more in the first or 8 meV in the second, and that gain is counted. One that runs out of steps may have up to 50 meV left. The size correction (after Kumagai and Oba) uses a static permittivity of 11 to 26 by axis.", "Only its likeliest places were calculated, so a lower one may have been missed. Only the nearest neighbours are listed, so longer bonds may be left out.", "In such a compound of Bi, HSE06's gap may be too wide as well as too narrow, and the levels' depths err with it.", "The remaining notes are on the crystal's structure and ground state.", "With spin–orbit coupling a gap in r²SCAN is usually too narrow, so it needn't be nearer the real one than the gap without."], "caution": "Some of these results are doubtful; see the notes after them.", "values": {"host_band_gap_eV": 3.48, "stable_charges": null, "transition_levels": [{"charges": "+3/+1", "above_valence_band_eV": 1.41, "below_conduction_band_eV": 2.07}, {"charges": "+1/0", "above_valence_band_eV": null, "below_conduction_band_eV": null}]}, "structure": {"cell": {"a": 7.093, "b": 9.271, "c": 4.714, "beta": 99.98}, "sites": [["Bi", "4g", 0, 0.306, 0], ["Si", "4i", 0.2185, 0, 0.4285], ["O", "2c", 0, 0, 0.5], ["O", "4i", 0.3692, 0, 0.7355], ["O", "8j", 0.2503, 0.1455, 0.251]], "relaxed_in": "r²SCAN", "starting_structure": "a calculated one, made by putting other elements into a structure from the Materials Project or the Crystallography Open Database and relaxing it with the learned potential PET-OMat"}, "ground_state": {"method": "r²SCAN", "program": "our DFT code", "energy_above_hull_meV_per_atom": 53, "magnetic_order": "none"}, "notes_on_the_results": {"notes": ["VASP then ran HSE06 on three of the defect's structures and on the perfect cell, with the atoms held. Those are the states that were stable in r²SCAN or might become so, and the hybrid hasn't tested any other charge. The valence-band top is the perfect cell's highest level, moved by r²SCAN's step from its k-point to the true top, and the gap of 3.5 eV is HSE06's by our DFT code. These values leave out spin–orbit coupling, which narrows the ground state's gap by 0.46 eV.", "The study in r²SCAN has these doubts. No charge more negative than +1 was calculated. The defect may rearrange again to take more carriers, so which of those are stable isn't known. The hybrid ran only on its structures, so a level beside a charge of 0 isn't settled here either.", "As the Fermi level rises through the gap, the defect's charge seems to go from +3 to +1, then 0. (+3/+1) lies 1.41 eV above the valence-band top and 2.07 eV below the conduction-band bottom. It takes more than one electron at once (negative U), and there the charge +2 lies 0.29 eV higher. (+1/0) isn't settled: at a charge of 0, its electron might trap itself in so polar a crystal, and no distortion that would trap it was calculated. It isn't known whether the defect can turn negative.", "Counting from the valence-band top, the study from r²SCAN's energies, in the same gap, has (+3/+1) at 1.44 eV; (+1/0) not settled. Not all of that study's levels are settled.", "At a charge of +3, it has 6 O at 2.29 to 2.46 Å, and 2 Bi atoms have moved 1.0 Å away from it. At a charge of +1, it has 3 O at 2.24 to 2.39 Å, and one Bi atom has moved 1.4 Å away from it.", "At a charge of +3 at least one starting structure didn't settle, or rearranged the whole cell, and is left out. The search stops at a charge of +3, though the defect has more electrons to lose. So a level may be missing where the Fermi level is low.", "The remaining notes are on the crystal's structure and ground state.", "Without spin–orbit coupling, a wide gap in r²SCAN of an oxide of Bi is typically within about 10% of the measured edge of absorption."], "on_the_method": {"known_error": "This sort of defect wasn't checked systematically, but donors' levels deeper than 0.1 eV were 0.3 eV from measured ones on average, and anion vacancies' 0.5 eV."}}, "run_times": {"this_property": ["Our DFT code, r²SCAN single point (11 atoms, 75 k-points): 6 s on 4 vCPUs (Intel Xeon 6975P-C).", "Our DFT code, HSE06 single point with band energies (11 atoms, 75 k-points, bands at 2 k-points): 27 s on 16 vCPUs (AMD EPYC).", "Our DFT code, r²SCAN single point with band energies (11 atoms, 128 k-points, bands at 4 k-points): 7 s on 4 vCPUs (Intel Xeon 6975P-C).", "Our DFT code, r²SCAN DFPT Γ-point phonons, permittivity and Born charges with their ground state (11 atoms, 96 k-points, further k-points of its own for the field's response): 25 s on 16 vCPUs (AMD EPYC).", "pydefect, finite-size charge corrections, 18 runs: 2 to 3 s each on 4 vCPUs, summing to 41 s.", "Its runs, timed or not, include those on the perfect crystal, and the semilocal search for the defect's structures."]}}